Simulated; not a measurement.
{"material": "amorphous Ba₀.₇Zr₀.₃O₁.₃ on Si", "family": "amorphous insulators on silicon, germanium and other cubic channels", "design": {"channel": "Si", "host": "Ba", "guest": "Zr", "share": 0.3, "nitrogen": 0}, "what": "one periodic stack of amorphous Ba₀.₇Zr₀.₃O₁.₃ and Si(001), with two interfaces", "formula": "Ba31Zr13O73Si88", "method": "A stack is periodic, with two abrupt interfaces on Si(001), and has no native oxide, interlayer, hydrogen or fixed charge. The insulator has just enough extra anions to take the electrons of the faces' cut bonds. The insulator was melted and quenched between the faces by the learned potential PET-MAD, with every mass set to 25 u, under restraints that keep the channel whole, its back bonds free of anions, the anions apart and the film unpolarised. Then r²SCAN relaxed it for up to about eight steps at one k-point, with the channel's inner planes held, and lined up the two sides by the potentials at their atoms. The insulator's edges are medians over 6 cells of the glass alone, which PET-MAD quenched and r²SCAN relaxed. They are from PBE0 with 1/ε∞ of exact exchange, in one snapshot of PET-MAD's zero-point and 300 K vibrations. The channel's edges are HSE06's at r²SCAN's lattice, with the valence edge raised as spin–orbit coupling raises r²SCAN's. The code is our DFT code, but for the channel's lattice and spin–orbit shift and the glass's ε∞, which are VASP's.", "check_against_measurements": {"summary": "This method failed its check, against internal photoemission from one group on 12 channels and photoemission from seven groups on silicon. Between channels, a change in the insulator's conduction edge over the channel's valence edge was 0.68 eV off (root mean square), where 0.5 was allowed and predicting no change gives 0.70. A change of insulator was 0.69 eV off for electrons, against 0.64, and 0.87 for holes, against 0.92. Without silica, both were about twice as far off as predicting no change. Against internal photoemission, the conduction edges of insulators other than silica lay 0.5 eV too low on silicon, on average, and 0.5 eV too high on germanium. Barriers for holes were 0.7 eV too high on average, and Al₂O₃'s and HfO₂'s on silicon 0.9 to 2.3 eV too high. Nine of the alloy channels weren't compared, SiGe among them. The channel's gap, which the barrier for electrons subtracts, is unchecked, as are the density, the permittivity and the bonds.", "properties": {}}, "caveats": ["The potential feels no long-range field, and it sets where the ions near the interface end up, and so the interface's dipole. Melting eight pairs again in r²SCAN moved their mean barriers by up to 0.7 eV, and the standard errors leave that out.", "A stack has a gap if r²SCAN gives it over 0.3 eV at its one k-point. The others are averaged in, and the mean is unsound if they are the majority.", "By our own rule, a cell is partly crystallised if its cations' strongest Bragg peak is over half a perfect crystal's. Glassy ones have 0.15 to 0.4 of it, and some lie between.", "The hybrid's gaps of these glasses can miss those of real films by about 2 eV either way. Silica's is 9.9 eV against a measured 8.9 (Afanas'ev and Stesmans, 2000)."], "this_stack": {"electron_barrier_ev": 1.01, "hole_barrier_ev": 2.757, "r2scan_gap_at_one_k_point_ev": 1.195}, "mean_of_all_stacks": {"electron_barrier_ev": 1.215, "hole_barrier_ev": 2.553, "percent_with_a_gap": 90.0}, "partly_crystallised": false, "strongest_bragg_peak_of_the_cations": 0.29, "mean_atom_of_the_channel_faces": {"bonds_to_insulator_anions": 2.0, "bonds_to_insulator_cations": 0.0, "bonds_along_the_face": 0.0, "share_with_under_four_bonds": 0.0}, "largest_force_left_ev_angstrom": 0.149, "quench_ps": 13.8, "structure_from_learned_potential": {"lattice_angstrom": [[10.88, 0.0, 0.0], [0.0, 10.88, 0.0], [0.0, 0.0, 35.352]], "sites_fractional": [["Si", 0.9753, 0.9854, 0.3763], ["Si", 0.2675, 0.2684, 0.3862], ["Si", 0.0249, 0.5336, 0.3928], ["Si", 0.2195, 0.7631, 0.3894], ["Si", 0.5188, 0.0156, 0.3762], ["Si", 0.7291, 0.221, 0.3884], ["Si", 0.478, 0.4789, 0.3906], ["Si", 0.7627, 0.7804, 0.3877], ["Si", 0.1233, 0.385, 0.3509], ["Si", 0.3723, 0.1322, 0.3444], ["Si", 0.121, 0.8765, 0.3424], ["Si", 0.3728, 0.6358, 0.3539], ["Si", 0.6232, 0.3747, 0.3505], ["Si", 0.8672, 0.1329, 0.3441], ["Si", 0.6308, 0.8734, 0.3427], ["Si", 0.8727, 0.6262, 0.3522], ["Si", 0.0033, 0.2573, 0.3094], ["Si", 0.2509, 0.0024, 0.3069], ["Si", 0.994, 0.744, 0.308], ["Si", 0.2525, 0.5059, 0.3109], ["Si", 0.5032, 0.2548, 0.3077], ["Si", 0.7515, 0.002, 0.3055], ["Si", 0.4968, 0.7462, 0.3093], ["Si", 0.7505, 0.5001, 0.3112], ["Si", 0.125, 0.125, 0.2693], ["Si", 0.375, 0.375, 0.2693], ["Si", 0.125, 0.625, 0.2693], ["Si", 0.375, 0.875, 0.2693], ["Si", 0.625, 0.125, 0.2693], ["Si", 0.875, 0.375, 0.2693], ["Si", 0.625, 0.625, 0.2693], ["Si", 0.875, 0.875, 0.2693], ["Si", 0.0, 0.0, 0.2308], ["Si", 0.25, 0.25, 0.2308], ["Si", 0.0, 0.5, 0.2308], ["Si", 0.25, 0.75, 0.2308], ["Si", 0.5, 0.0, 0.2308], ["Si", 0.75, 0.25, 0.2308], ["Si", 0.5, 0.5, 0.2308], ["Si", 0.75, 0.75, 0.2308], ["Si", 0.125, 0.375, 0.1923], ["Si", 0.375, 0.125, 0.1923], ["Si", 0.125, 0.875, 0.1923], ["Si", 0.375, 0.625, 0.1923], ["Si", 0.625, 0.375, 0.1923], ["Si", 0.875, 0.125, 0.1923], ["Si", 0.625, 0.875, 0.1923], ["Si", 0.875, 0.625, 0.1923], ["Si", 0.0, 0.25, 0.1539], ["Si", 0.25, 0.0, 0.1539], ["Si", 0.0, 0.75, 0.1539], ["Si", 0.25, 0.5, 0.1539], ["Si", 0.5, 0.25, 0.1539], ["Si", 0.75, 0.0, 0.1539], ["Si", 0.5, 0.75, 0.1539], ["Si", 0.75, 0.5, 0.1539], ["Si", 0.125, 0.125, 0.1154], ["Si", 0.375, 0.375, 0.1154], ["Si", 0.125, 0.625, 0.1154], ["Si", 0.375, 0.875, 0.1154], ["Si", 0.625, 0.125, 0.1154], ["Si", 0.875, 0.375, 0.1154], ["Si", 0.625, 0.625, 0.1154], ["Si", 0.875, 0.875, 0.1154], ["Si", 0.0012, 0.999, 0.0783], ["Si", 0.2523, 0.2496, 0.0747], ["Si", 0.9998, 0.4991, 0.0762], ["Si", 0.253, 0.7463, 0.0788], ["Si", 0.498, 0.005, 0.0763], ["Si", 0.7466, 0.253, 0.0774], ["Si", 0.5009, 0.498, 0.075], ["Si", 0.7496, 0.749, 0.0758], ["Si", 0.1228, 0.3713, 0.0363], ["Si", 0.3763, 0.1267, 0.0339], ["Si", 0.1299, 0.8735, 0.0426], ["Si", 0.3712, 0.6244, 0.0376], ["Si", 0.624, 0.3704, 0.035], ["Si", 0.8768, 0.1268, 0.0421], ["Si", 0.6245, 0.8793, 0.0388], ["Si", 0.8752, 0.6242, 0.0365], ["Si", 0.9808, 0.2545, 0.9994], ["Si", 0.2601, 0.9776, 0.0007], ["Si", 0.0236, 0.7403, 0.0028], ["Si", 0.2208, 0.5209, 0.9989], ["Si", 0.5251, 0.2208, 0.992], ["Si", 0.7439, 0.0204, 0.0028], ["Si", 0.4742, 0.7792, 0.0022], ["Si", 0.7785, 0.4721, 0.9985], ["O", 0.9138, 0.0545, 0.8929], ["Ba", 0.2856, 0.9689, 0.8494], ["Zr", 0.2413, 0.0926, 0.622], ["O", 0.8737, 0.885, 0.3929], ["Ba", 0.4995, 0.5088, 0.9454], ["O", 0.7326, 0.5099, 0.9573], ["O", 0.0357, 0.5901, 0.6576], ["Ba", 0.7677, 0.214, 0.923], ["O", 0.6073, 0.0207, 0.4819], ["O", 0.0264, 0.0415, 0.4156], ["O", 0.0366, 0.501, 0.8756], ["O", 0.4076, 0.9475, 0.7837], ["Ba", 0.3512, 0.0613, 0.723], ["O", 0.8015, 0.8836, 0.5374], ["Zr", 0.7045, 0.3372, 0.8106], ["O", 0.2265, 0.2483, 0.7383], ["O", 0.6092, 0.9045, 0.6079], ["Ba", 0.4909, 0.6971, 0.6647], ["Zr", 0.4936, 0.2437, 0.8731], ["O", 0.9923, 0.489, 0.4345], ["O", 0.8025, 0.1955, 0.7986], ["O", 0.8775, 0.3603, 0.9884], ["Ba", 0.281, 0.2431, 0.5335], ["Ba", 0.6275, 0.0177, 0.8054], ["O", 0.1511, 0.7414, 0.5393], ["O", 0.4496, 0.7675, 0.4933], ["Zr", 0.0071, 0.9903, 0.9409], ["Ba", 0.3689, 0.8, 0.5659], ["O", 0.7725, 0.2445, 0.4315], ["O", 0.2905, 0.656, 0.7093], ["O", 0.9849, 0.6525, 0.7658], ["Ba", 0.6378, 0.8741, 0.9175], ["Zr", 0.4668, 0.9241, 0.4663], ["O", 0.3189, 0.7235, 0.8596], ["O", 0.8181, 0.9889, 0.964], ["O", 0.6636, 0.1714, 0.6232], ["Ba", 0.0984, 0.5614, 0.5798], ["O", 0.2629, 0.4753, 0.9576], ["O", 0.3731, 0.369, 0.4002], ["O", 0.2741, 0.0326, 0.5714], ["O", 0.1285, 0.6458, 0.4007], ["Ba", 0.7969, 0.5659, 0.8904], ["O", 0.4692, 0.5914, 0.799], ["O", 0.0332, 0.7346, 0.8353], ["O", 0.3031, 0.6372, 0.615], ["O", 0.079, 0.0595, 0.4897], ["O", 0.8641, 0.7491, 0.6148], ["Ba", 0.363, 0.3692, 0.7848], ["Ba", 0.0841, 0.4882, 0.7224], ["O", 0.6344, 0.3931, 0.7616], ["Ba", 0.5275, 0.2581, 0.4589], ["O", 0.1259, 0.4396, 0.7959], ["O", 0.9979, 0.8138, 0.9639], ["Ba", 0.3169, 0.416, 0.6524], ["Ba", 0.8283, 0.9806, 0.4628], ["Zr", 0.1847, 0.0317, 0.4475], ["O", 0.5861, 0.663, 0.8841], ["O", 0.0053, 0.1879, 0.9586], ["Zr", 0.8542, 0.5825, 0.6556], ["Ba", 0.9404, 0.2473, 0.6052], ["O", 0.0949, 0.9076, 0.8963], ["Ba", 0.0394, 0.9399, 0.5536], ["Ba", 0.1855, 0.6167, 0.4788], ["O", 0.665, 0.3519, 0.8707], ["Ba", 0.0344, 0.1768, 0.7772], ["O", 0.341, 0.0461, 0.4803], ["Ba", 0.1792, 0.3277, 0.9048], ["Ba", 0.7325, 0.604, 0.7535], ["O", 0.3568, 0.9456, 0.6475], ["Ba", 0.6666, 0.32, 0.6905], ["Zr", 0.4497, 0.6018, 0.8541], ["O", 0.2274, 0.2024, 0.426], ["O", 0.3184, 0.1933, 0.8666], ["Zr", 0.9444, 0.898, 0.8593], ["O", 0.8353, 0.8814, 0.8066], ["O", 0.4028, 0.4365, 0.8766], ["O", 0.137, 0.4303, 0.5187], ["O", 0.8326, 0.4865, 0.8156], ["O", 0.3987, 0.1826, 0.6504], ["O", 0.4549, 0.9402, 0.4103], ["Ba", 0.1672, 0.7822, 0.6615], ["O", 0.5326, 0.2389, 0.8174], ["O", 0.9894, 0.9167, 0.7277], ["Zr", 0.7287, 0.7918, 0.5795], ["O", 0.1812, 0.0165, 0.9641], ["O", 0.8244, 0.4558, 0.6162], ["O", 0.5771, 0.0821, 0.881], ["O", 0.8498, 0.4706, 0.7019], ["O", 0.5327, 0.5038, 0.4322], ["O", 0.5, 0.2655, 0.949], ["Zr", 0.0095, 0.5493, 0.8208], ["Ba", 0.827, 0.9186, 0.6743], ["O", 0.5378, 0.4713, 0.6547], ["O", 0.2266, 0.8458, 0.429], ["O", 0.3678, 0.8785, 0.9882], ["O", 0.5972, 0.0308, 0.6932], ["O", 0.1199, 0.6306, 0.9891], ["O", 0.0728, 0.0241, 0.6304], ["O", 0.6376, 0.1181, 0.9866], ["O", 0.6332, 0.6532, 0.5602], ["O", 0.7394, 0.7064, 0.6852], ["O", 0.8733, 0.2014, 0.5417], ["Ba", 0.6107, 0.4287, 0.586], ["O", 0.5145, 0.2951, 0.5286], ["Ba", 0.9736, 0.3015, 0.481], ["Ba", 0.1461, 0.6835, 0.9094], ["Ba", 0.6341, 0.6316, 0.4828], ["O", 0.1891, 0.2682, 0.6063], ["O", 0.6168, 0.1161, 0.3951], ["Zr", 0.9835, 0.8369, 0.7773], ["Zr", 0.5352, 0.0525, 0.6427], ["Ba", 0.6669, 0.1117, 0.5492], ["O", 0.7125, 0.7699, 0.4306], ["Ba", 0.3093, 0.7385, 0.7753], ["O", 0.84, 0.7993, 0.8904], ["O", 0.079, 0.9653, 0.8086], ["O", 0.5378, 0.7292, 0.9649]]}, "structure_after_r2scan": {"lattice_angstrom": [[10.88, 0.0, 0.0], [0.0, 10.88, 0.0], [0.0, 0.0, 35.352]], "sites_fractional": [["Si", 0.9789, 0.982, 0.378], ["Si", 0.2699, 0.2623, 0.386], ["Si", 0.0211, 0.5251, 0.3914], ["Si", 0.2198, 0.7496, 0.3864], ["Si", 0.5167, 0.0187, 0.3739], ["Si", 0.7297, 0.2197, 0.387], ["Si", 0.4785, 0.4737, 0.3899], ["Si", 0.7565, 0.7878, 0.3877], ["Si", 0.1226, 0.3788, 0.3508], ["Si", 0.3708, 0.1328, 0.3426], ["Si", 0.1206, 0.8734, 0.3424], ["Si", 0.375, 0.6305, 0.353], ["Si", 0.6239, 0.3732, 0.3499], ["Si", 0.8715, 0.1295, 0.3448], ["Si", 0.6297, 0.876, 0.3415], ["Si", 0.8679, 0.627, 0.3534], ["Si", 0.0029, 0.2549, 0.3089], ["Si", 0.249, 0.0003, 0.3066], ["Si", 0.9916, 0.7427, 0.3082], ["Si", 0.2518, 0.5026, 0.3107], ["Si", 0.5035, 0.2551, 0.307], ["Si", 0.7534, 0.0029, 0.3054], ["Si", 0.4971, 0.7456, 0.3087], ["Si", 0.7497, 0.5006, 0.3109], ["Si", 0.125, 0.125, 0.2693], ["Si", 0.375, 0.375, 0.2693], ["Si", 0.125, 0.625, 0.2693], ["Si", 0.375, 0.875, 0.2693], ["Si", 0.625, 0.125, 0.2693], ["Si", 0.875, 0.375, 0.2693], ["Si", 0.625, 0.625, 0.2693], ["Si", 0.875, 0.875, 0.2693], ["Si", 0.0, 0.0, 0.2308], ["Si", 0.25, 0.25, 0.2308], ["Si", 0.0, 0.5, 0.2308], ["Si", 0.25, 0.75, 0.2308], ["Si", 0.5, 0.0, 0.2308], ["Si", 0.75, 0.25, 0.2308], ["Si", 0.5, 0.5, 0.2308], ["Si", 0.75, 0.75, 0.2308], ["Si", 0.125, 0.375, 0.1923], ["Si", 0.375, 0.125, 0.1923], ["Si", 0.125, 0.875, 0.1923], ["Si", 0.375, 0.625, 0.1923], ["Si", 0.625, 0.375, 0.1923], ["Si", 0.875, 0.125, 0.1923], ["Si", 0.625, 0.875, 0.1923], ["Si", 0.875, 0.625, 0.1923], ["Si", 0.0, 0.25, 0.1539], ["Si", 0.25, 0.0, 0.1539], ["Si", 0.0, 0.75, 0.1539], ["Si", 0.25, 0.5, 0.1539], ["Si", 0.5, 0.25, 0.1539], ["Si", 0.75, 0.0, 0.1539], ["Si", 0.5, 0.75, 0.1539], ["Si", 0.75, 0.5, 0.1539], ["Si", 0.125, 0.125, 0.1154], ["Si", 0.375, 0.375, 0.1154], ["Si", 0.125, 0.625, 0.1154], ["Si", 0.375, 0.875, 0.1154], ["Si", 0.625, 0.125, 0.1154], ["Si", 0.875, 0.375, 0.1154], ["Si", 0.625, 0.625, 0.1154], ["Si", 0.875, 0.875, 0.1154], ["Si", 0.0018, 0.9987, 0.0784], ["Si", 0.2521, 0.2493, 0.0746], ["Si", 0.0007, 0.4978, 0.0756], ["Si", 0.2543, 0.7452, 0.0785], ["Si", 0.4991, 0.003, 0.0763], ["Si", 0.7481, 0.2524, 0.0774], ["Si", 0.5015, 0.498, 0.0748], ["Si", 0.7499, 0.7475, 0.0757], ["Si", 0.1233, 0.3692, 0.035], ["Si", 0.3766, 0.1252, 0.0345], ["Si", 0.1302, 0.8733, 0.0429], ["Si", 0.3731, 0.6242, 0.0368], ["Si", 0.6263, 0.3708, 0.035], ["Si", 0.8776, 0.1253, 0.0418], ["Si", 0.6233, 0.875, 0.0384], ["Si", 0.8755, 0.6232, 0.0361], ["Si", 0.9781, 0.2527, 0.998], ["Si", 0.2602, 0.9771, 0.0012], ["Si", 0.0257, 0.739, 0.0034], ["Si", 0.2226, 0.521, 0.9984], ["Si", 0.5274, 0.2196, 0.994], ["Si", 0.7429, 0.0166, 0.0039], ["Si", 0.4734, 0.7794, 0.0001], ["Si", 0.7795, 0.4722, 0.9974], ["O", 0.8964, 0.0296, 0.8934], ["Ba", 0.2918, 0.9569, 0.8484], ["Zr", 0.2543, 0.0498, 0.619], ["O", 0.8738, 0.8844, 0.3948], ["Ba", 0.5031, 0.506, 0.9456], ["O", 0.7356, 0.5141, 0.956], ["O", 0.051, 0.546, 0.65], ["Ba", 0.7587, 0.1981, 0.923], ["O", 0.6286, 0.0166, 0.4786], ["O", 0.0381, 0.0345, 0.417], ["O", 0.0542, 0.4912, 0.8716], ["O", 0.4036, 0.9316, 0.7815], ["Ba", 0.3672, 0.0362, 0.7201], ["O", 0.813, 0.8478, 0.5337], ["Zr", 0.7226, 0.3171, 0.8056], ["O", 0.251, 0.2523, 0.7237], ["O", 0.616, 0.8669, 0.6041], ["Ba", 0.4991, 0.6561, 0.6659], ["Zr", 0.5011, 0.2327, 0.8661], ["O", 0.9946, 0.4798, 0.4339], ["O", 0.8095, 0.1703, 0.7903], ["O", 0.8767, 0.3592, 0.9863], ["Ba", 0.2898, 0.1976, 0.5305], ["Ba", 0.6295, 0.9975, 0.8037], ["O", 0.1762, 0.6984, 0.536], ["O", 0.4818, 0.7542, 0.4901], ["Zr", 0.0075, 0.9863, 0.9418], ["Ba", 0.396, 0.7647, 0.5603], ["O", 0.7738, 0.2461, 0.4299], ["O", 0.294, 0.6269, 0.708], ["O", 0.9846, 0.6468, 0.7619], ["Ba", 0.6636, 0.8526, 0.9151], ["Zr", 0.502, 0.9053, 0.4607], ["O", 0.3333, 0.7087, 0.8605], ["O", 0.8167, 0.9817, 0.965], ["O", 0.6993, 0.1149, 0.6247], ["Ba", 0.1369, 0.5138, 0.5754], ["O", 0.2646, 0.4796, 0.9563], ["O", 0.3716, 0.3667, 0.3998], ["O", 0.2866, 0.9855, 0.5692], ["O", 0.1279, 0.6343, 0.3985], ["Ba", 0.8098, 0.5353, 0.8872], ["O", 0.4849, 0.5826, 0.7973], ["O", 0.0563, 0.729, 0.8295], ["O", 0.3342, 0.5978, 0.6113], ["O", 0.1106, 0.0282, 0.4894], ["O", 0.8773, 0.7131, 0.6102], ["Ba", 0.3952, 0.3698, 0.7722], ["Ba", 0.098, 0.4736, 0.7203], ["O", 0.6472, 0.3779, 0.7577], ["Ba", 0.5364, 0.2461, 0.4588], ["O", 0.1757, 0.4807, 0.7917], ["O", 0.9999, 0.813, 0.9642], ["Ba", 0.3187, 0.3592, 0.6557], ["Ba", 0.8515, 0.971, 0.4673], ["Zr", 0.2096, 0.0087, 0.445], ["O", 0.6034, 0.6458, 0.8813], ["O", 0.9992, 0.184, 0.9568], ["Zr", 0.8676, 0.5483, 0.651], ["Ba", 0.9427, 0.2117, 0.5995], ["O", 0.1006, 0.9109, 0.8961], ["Ba", 0.0597, 0.8935, 0.5508], ["Ba", 0.2106, 0.5826, 0.4731], ["O", 0.6826, 0.3297, 0.8643], ["Ba", 0.0259, 0.1396, 0.7654], ["O", 0.3676, 0.0198, 0.4773], ["Ba", 0.1996, 0.3178, 0.9057], ["Ba", 0.7484, 0.5851, 0.7493], ["O", 0.3673, 0.9126, 0.6481], ["Ba", 0.691, 0.2898, 0.6866], ["Zr", 0.463, 0.5873, 0.8527], ["O", 0.2382, 0.189, 0.4255], ["O", 0.3263, 0.1811, 0.864], ["Zr", 0.9532, 0.8905, 0.8592], ["O", 0.834, 0.8595, 0.8083], ["O", 0.4231, 0.4208, 0.8759], ["O", 0.1602, 0.3937, 0.5125], ["O", 0.8607, 0.4567, 0.8093], ["O", 0.4213, 0.1473, 0.6404], ["O", 0.4476, 0.9435, 0.4072], ["Ba", 0.1881, 0.7388, 0.6535], ["O", 0.5409, 0.2248, 0.811], ["O", 0.9769, 0.9299, 0.7313], ["Zr", 0.7402, 0.7584, 0.5761], ["O", 0.1795, 0.0198, 0.965], ["O", 0.8112, 0.4141, 0.6171], ["O", 0.5804, 0.0699, 0.8773], ["O", 0.866, 0.4464, 0.6992], ["O", 0.5321, 0.4986, 0.4318], ["O", 0.5011, 0.2647, 0.9511], ["Zr", 0.0322, 0.5455, 0.8176], ["Ba", 0.8429, 0.8909, 0.6699], ["O", 0.5377, 0.4298, 0.6595], ["O", 0.2334, 0.8246, 0.427], ["O", 0.3647, 0.8771, 0.9872], ["O", 0.5989, 0.9931, 0.6929], ["O", 0.1208, 0.6302, 0.9884], ["O", 0.0882, 0.9739, 0.6276], ["O", 0.6384, 0.1155, 0.9875], ["O", 0.6426, 0.6223, 0.5562], ["O", 0.7559, 0.6763, 0.6797], ["O", 0.8824, 0.1626, 0.5346], ["Ba", 0.5904, 0.4116, 0.5863], ["O", 0.5233, 0.2674, 0.53], ["Ba", 0.994, 0.2745, 0.4726], ["Ba", 0.1474, 0.6791, 0.909], ["Ba", 0.6609, 0.6127, 0.4788], ["O", 0.1941, 0.2223, 0.6033], ["O", 0.6154, 0.1167, 0.3936], ["Zr", 0.9807, 0.826, 0.7779], ["Zr", 0.5514, 0.0127, 0.6407], ["Ba", 0.6715, 0.086, 0.548], ["O", 0.6934, 0.7844, 0.4298], ["Ba", 0.3039, 0.7129, 0.7761], ["O", 0.8731, 0.764, 0.8882], ["O", 0.0706, 0.9619, 0.8092], ["O", 0.5343, 0.7323, 0.9617]]}, "definitions": "The barrier for holes is the channel's valence edge less the insulator's, and that for electrons is the insulator's conduction edge less the channel's. By our own rule, the glass's valence edge passes over one filled level for every 20 anions, which in oxides usually puts it 0.2 to 0.7 eV under the highest, and with nitrogen can put it further. Its conduction edge passes over up to as many empty levels that are spread over fewer than ten atoms.", "run_times": ["r²SCAN and HSE06 on the channel's crystal in our DFT code (8 atoms): 26 s on 16 vCPUs (Intel Xeon).", "melt, quench and vibrations of the glass with PET-MAD, 6 runs (92 atoms): 1,248 to 2,220 s each on 4 vCPUs (AMD EPYC, Intel Xeon).", "r²SCAN relaxation of the glass in our DFT code, 6 runs (92 atoms): 288 to 543 s each on 16 vCPUs (AMD EPYC, Intel Xeon).", "levels of the glass in our DFT code, once with HSE06 and twice with dielectric-dependent PBE0, 6 runs (92 atoms): 293 to 688 s each on 16 vCPUs (AMD EPYC, Intel Xeon).", "melt and quench of the insulator on the channel with PET-MAD, 10 runs (205 atoms): 508 to 1,392 s each on 16 vCPUs (AMD EPYC, Intel Xeon).", "r²SCAN relaxation of the stack in our DFT code, 10 runs (205 atoms): 138 to 370 s each on 16 vCPUs (AMD EPYC, Intel Xeon)."]}